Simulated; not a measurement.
{"formula": "Ag2HgGeSe2S2", "space_group": "Fmm2", "property": "lattice thermal conductivity", "of": {"temperature_K": 300}, "method": {"name": "harmonic phonons by finite displacements in r²SCAN+rVV10", "program": "Our DFT code for the forces and phonopy 4.13 for the interpolation, with our own scripts for the force constants and sums", "known_error": "In our tests of r²SCAN, 11 of 136 crystals with a measured structure had an imaginary mode, and in 7 crystals whose lowest mode was at 20i to 73i cm⁻¹, VASP's lay within 9 cm⁻¹ of it."}, "notes": ["The values leave out spin–orbit coupling.", "The remaining notes are on the crystal's structure and ground state.", "r²SCAN+rVV10 puts Cu's and Ag's filled d levels too high, so such a compound's gap is typically 0.6 to 1.1 eV too narrow, and can close."], "caution": "Some of these results are doubtful; see the notes after them.", "values": {"conductivity_W_per_m_K": null}, "structure": {"cell": {"a": 8.003, "b": 8.258, "c": 11.81}, "sites": [["Ag", "8b", 0.25, 0.25, 0], ["Hg", "4a", 0, 0, 0.2383], ["Ge", "4a", 0, 0, 0.7311], ["Se", "8c", 0, 0.2259, 0.855], ["S", "8d", 0.2241, 0, 0.6176]], "relaxed_in": "r²SCAN+rVV10", "starting_structure": "a calculated one from the Open Quantum Materials Database"}, "ground_state": {"method": "r²SCAN+rVV10", "program": "our DFT code", "energy_above_hull_meV_per_atom": 28, "magnetic_order": "none"}, "notes_on_the_results": {"notes": ["No conductivity was calculated, since the Boltzmann equation needs every phonon to be real.", "With so small a gap the electrons are smeared by 0.15 eV, as a metal's are, which can put some of them across it.", "There are imaginary modes at 3 of the 5 wavevectors that were calculated. The lowest calculated mode is 7i cm⁻¹ at Γ. It has 49% of its kinetic energy on Hg, 34% on Ag and 11% on Se, and moves the atoms mostly along a. Hg moves furthest. So the crystal would probably distort at 0 K, unless zero-point motion prevents it. Heat can make such a structure stable, which harmonic phonons can't show."]}, "run_times": {"this_property": ["Our DFT code, r²SCAN+rVV10 single point, 101 runs: from 20 s (8 atoms, 576 k-points) to 3.8 min (16 atoms, 512 k-points) on 16 vCPUs (AMD EPYC), summing to 2.3 h.", "phonopy, phonon spectrum and thermal properties from given force constants (8 atoms): 1 s on 4 vCPUs (Intel Xeon).", "phonopy, phonon density of states from given force constants (8 atoms): 1 s on 4 vCPUs (Intel Xeon).", "Together these used 37 vCPU-hours."]}}